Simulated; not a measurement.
{"formula": "Fe6Co", "space_group": "C2/m", "property": "magnetocrystalline anisotropy and orbital moments", "method": {"name": "r²SCAN with spin–orbit coupling, in the projected form, by second variation, summed by tetrahedra, without the spins' canting", "program": "dft", "known_error": "On 20 ferromagnetic metals in our tests, given their measured structures and orders, it had the measured easy direction for 16 and the anisotropy constant within a factor of two for 10, but another order can reverse its sign. r²SCAN has no unique form for spins that can tilt. On 60 random magnets with small cells, in the DFT code but with smearing, older PAW data and coarser k-meshes, the spin–orbit part in its multicollinear form, which we trust less, differed from the projected form's by a median of 21%, and had the other sign for 6."}, "notes": ["The anisotropy field is 2K/M, the magnetic hardness is √(K/μ₀M²), and the bound on the energy product is for a coercivity as large as that field.", "The anisotropy is for 0 K, and includes the dipolar energy. We haven't tested the orbital moments against measurements.", "An element's sites are numbered as they come in the structure.", "The remaining notes are on the crystal's structure and ground state.", "r²SCAN puts the magnetic metals Cr, Fe and Co too low in energy beside many of their compounds, so one that has been made can seem unstable, most of all where that element is among its competing phases.", "r²SCAN can give a metal moments that are too large, or that the real one lacks, and can choose the wrong order."], "values": {"anisotropy_constant_MJ_per_m3": 0.07, "anisotropy_energy_meV_per_magnetic_atom": 0.0051, "easy_axis": "b", "hard_axis": "[−0.22 0 1]", "direction_is_clear_of_the_k_point_error": true, "anisotropy_field_T": 0.07, "magnetic_hardness_parameter": 0.12, "bound_on_the_energy_product_kJ_per_m3": 137, "spin_magnetisation_T": 2.54, "orbital_moments_μB": {"spins along b": {"Fe1": 0.048, "Fe2": 0.048, "Fe3": 0.048, "Co": 0.068}, "spins along [1 0 0.62]": {"Fe1": 0.048, "Fe2": 0.047, "Fe3": 0.048, "Co": 0.066}}}, "structure": {"cell": {"a": 9.049, "b": 2.841, "c": 6.37, "beta": 97.97}, "sites": [["Fe", "4i", 0.1433, 0, 0.4308], ["Fe", "4i", 0.2898, 0, 0.8591], ["Fe", "4i", 0.429, 0, 0.282], ["Co", "2a", 0, 0, 0]], "relaxed_in": "r²SCAN", "starting_structure": "a calculated one from the Alexandria database"}, "ground_state": {"method": "r²SCAN", "program": "dft", "energy_above_hull_meV_per_atom": 1, "magnetic_order": "ferromagnetic"}, "notes_on_the_results": {"notes": ["Spin–orbit coupling is added to the collinear state by second variation. In r²SCAN the spin moments within atomic spheres are Fe1 2.74, Fe2 2.82, Fe3 2.85, Co 1.90 μB. The magnetic atoms are taken to be those of Fe1, Fe2, Fe3 and Co.", "The easiest direction is b. Spins along [1 0 0.62] cost 0.0051 meV per magnetic atom more, and along [−0.22 0 1], the hardest, 0.0220. The barrier between the first two is K = 0.070 MJ/m³, to within about 0.021 from the k-points and how they are summed.", "In meV per magnetic atom, the energy along [1 0 0.62] less that along b is made of +0.0055 from spin–orbit coupling in second variation with smearing, −0.0009 from removing the smearing and +0.0005 from the dipolar fields between the atoms (without a sample's shape). Half the change in each element's spin–orbit energy is Fe −0.0012, Co +0.0065. That splits what two elements cause together equally between them, and would add up to the first part if second order were exact.", "Orbital moments are means over a site's atoms, projected on orthogonalised (Löwdin) atomic orbitals, in second variation, and positive where parallel to the atom's spin.", "The dipolar part is summed over the spin density of the run without spin–orbit coupling. It leaves out each atom's field on itself, taking an atom to be all the points that lie nearest to it.", "In its projected form, r²SCAN sees the spin density only along the direction that is being tested, so a tilt of the spins away from that direction has no exchange field. Symmetry lets the spins cant when they lie along some of these directions. The projected form leaves out the energy of that canting, which can exceed the whole anisotropy, and reverse its sign.", "The finest k-mesh has 3,840 points. The directions' energies are summed on it by tetrahedra, which have no smearing but converge more slowly with the k-mesh. The density, the spin and orbital moments and the elements' shares have a Gaussian smearing of 0.1 eV. The PAW data and the cutoff, of 561 eV, are the defaults of the DFT code."]}, "run_times": {"this_property": ["r²SCAN single point (7 atoms, 480 k-points, spin-polarised): 63 s on 4 vCPUs (Intel Xeon).", "NumPy and SciPy, dipolar sum over the spin density: 7 s on 4 vCPUs (Intel Xeon).", "r²SCAN single point with force-theorem magnetic anisotropy, continued from the converged state (7 atoms, 480 k-points, 3,840-point k-mesh for the non-self-consistent bands, spin-polarised): 11 min on 4 vCPUs (Intel Xeon).", "Together these used 50 vCPU-minutes."]}}